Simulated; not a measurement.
{"formula": "Cu2InBSe4", "space_group": "I-4", "property": "point defect", "of": {"defect": "Si on B's site"}, "method": {"name": "HSE06 supercell at one k-point, with the atoms held where r²SCAN left them after a search in PBEsol, and corrected for its size", "program": "VASP 6.6.1, with our DFT code for the band gap and the permittivities, and pydefect 0.10.1 for the correction"}, "notes": ["Charges from +1 to −1 were calculated, in a supercell of 48 atoms whose images lie 10.3 Å apart. There, at one mean-value k-point, away from Γ, VASP relaxed ten defect structures with PBEsol, and then, with r²SCAN, the best at each charge that the defect held. A relaxation stops, often at its first step in the second functional, once it is predicted to gain under 4 meV more in the first or 8 meV in the second, and that gain is counted. One that runs out of steps may have up to 50 meV left. The size correction (after Kumagai and Oba) uses a static permittivity of 11.8.", "Only the nearest neighbours are listed, so longer bonds may be left out.", "A shallow level's depth isn't the hybrid's own, since the model takes its mass and permittivity from the study in r²SCAN.", "The remaining notes are on the crystal's structure and ground state.", "r²SCAN puts Cu's and Ag's filled d levels too high, so such a compound's gap is typically 0.6 to 1.1 eV too narrow, and can close."], "values": {"host_band_gap_eV": 1.72, "stable_charges": [1, 0], "transition_levels": [{"charges": "+1/0", "above_valence_band_eV": 1.7, "below_conduction_band_eV": 0.01, "kind": "shallow donor"}]}, "structure": {"cell": {"a": 5.515, "c": 10.827}, "sites": [["Cu", "2a", 0, 0, 0], ["Cu", "2c", 0, 0.5, 0.25], ["In", "2b", 0, 0, 0.5], ["B", "2d", 0, 0.5, 0.75], ["Se", "8g", 0.2059, 0.2615, 0.8579]], "relaxed_in": "r²SCAN", "starting_structure": "a calculated one from the Open Quantum Materials Database"}, "ground_state": {"method": "r²SCAN", "program": "our DFT code", "energy_above_hull_meV_per_atom": 51, "magnetic_order": "none"}, "notes_on_the_results": {"notes": ["VASP then ran HSE06 on three of the defect's structures and on the perfect cell, with the atoms held. Those are the states that were stable in r²SCAN or might become so, and the hybrid hasn't tested any other charge. The valence-band top is the perfect cell's highest level, moved by r²SCAN's step from its k-point to the true top, and the gap of 1.7 eV is HSE06's by our DFT code.", "As the Fermi level rises through the gap, the defect's charge goes from +1 to 0. (+1/0) is shallow: no deeper state of its electron was found, and a hydrogen-like model with a calculated band mass of 0.14 free-electron masses binds it by roughly 0.013 eV. No negative state was found to be stable in the gap (though the crossing (+1/−1) lies only 0.18 eV inside the conduction band).", "Counting from the valence-band top, the study from r²SCAN's energies, in the same gap, has (+1/0) shallow, about 0.013 eV from the conduction-band bottom by a hydrogen-like model.", "At a charge of +1, it has 4 Se at 2.29 Å, where B had 4 Se at 2.09 Å."], "on_the_method": {"known_error": "Twenty donors' levels were 0.13 eV from measured ones on average, but the eight deeper than 0.1 eV were 0.3 off and the worst 1.2."}}, "run_times": {"this_property": ["Our DFT code, r²SCAN single point (8 atoms, 4×4×4 k-mesh): 8 s on 4 vCPUs (AMD EPYC).", "Our DFT code, HSE06 single point with band energies (8 atoms, 5×5×5 k-mesh, bands at 2 k-points): 72 s on 16 vCPUs (AMD EPYC).", "Our DFT code, r²SCAN single point with band energies (8 atoms, 128 k-points, bands at 4 k-points): 11 s on 4 vCPUs (AMD EPYC).", "Our DFT code, r²SCAN DFPT Γ-point phonons, permittivity and Born charges with their ground state (8 atoms, 128 k-points, 432-point k-mesh for the density and further k-points of its own for the field's response): 2.2 min on 16 vCPUs (AMD EPYC).", "pydefect, finite-size charge corrections, 17 runs: 2 to 4 s each on 4 vCPUs, summing to 40 s.", "Its runs, timed or not, include those on the perfect crystal, and the semilocal search for the defect's structures."]}}